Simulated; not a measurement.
{"formula": "TlSrAsS4", "space_group": "P2_1/m", "property": "spin–orbit splittings at the band edges", "method": {"name": "r²SCAN with spin–orbit coupling", "program": "dft", "known_error": "In our tests on 11 semiconductors with no atom heavier than tellurium, r²SCAN's split-off energies were typically 5% under the measured ones (in Carrier and Wei, arXiv:cond-mat/0403409), while its gaps are usually too narrow, and its spin splittings have had only one test against measurement (Sakano et al., arXiv:1205.3005)."}, "notes": ["The bands, and so the gap, were made self-consistent with spin–orbit coupling, with no atom moved.", "The crystal has an inversion, which with time reversal keeps every level twofold, so no band's spins are split.", "Coordinates of k are in the reciprocal axes of the conventional cell.", "The remaining notes are on the crystal's structure and ground state.", "The gap in r²SCAN+rVV10 is typically 20 to 30% too narrow, by our tests."], "structure": {"cell": {"a": 6.813, "b": 6.688, "c": 8.455, "beta": 107.26}, "sites": [["Tl", "2e", 0.2275, 0.25, 0.4299], ["Sr", "2e", 0.2616, 0.25, 0.9437], ["As", "2e", 0.7077, 0.25, 0.8002], ["S", "2e", 0.882, 0.25, 0.0623], ["S", "2e", 0.9005, 0.25, 0.6392], ["S", "4f", 0.4986, 0.0053, 0.2454]], "relaxed_in": "r²SCAN+rVV10", "starting_structure": "a calculated one from the Alexandria database"}, "values": {"r²SCAN_gap_without_the_coupling_eV": 1.99, "r²SCAN_gap_with_the_coupling_eV": 1.95, "valence_top_at": "near k = (0, 0.38, 0.5)", "conduction_bottom_at": "zone-boundary point k = (0.5, 0, −0.5)", "valence_spin_splitting_meV": 0, "valence_spin_splitting_coefficient_α_eV_Å": 0, "conduction_spin_splitting_meV": 0, "conduction_spin_splitting_coefficient_α_eV_Å": 0}, "ground_state": {"method": "r²SCAN+rVV10", "program": "dft", "energy_above_hull_meV_per_atom": 0, "magnetic_order": "none"}, "notes_on_the_results": {"notes": ["Without the coupling, neither edge is a threefold level that lies clear of the other bands, so no split-off energy is given."]}, "run_times": {"this_property": ["r²SCAN single point, 2 runs (14 atoms): 6 s (24 k-points) and 15 s (96 k-points) on 4 vCPUs (AMD EPYC).", "r²SCAN single point with band energies, 2 runs (14 atoms, 24 k-points): 9 s (bands at 42 k-points) and 13 s (bands at 85 k-points) on 16 vCPUs (Intel Xeon).", "r²SCAN+SOC single point with band energies (14 atoms, 24 k-points, with a search for the band edges over many further k-points): 18 s on 16 vCPUs (Intel Xeon).", "Together these used 12 vCPU-minutes."]}}